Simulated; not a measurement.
{"property": "capture of carriers at a defect's level", "host": "Hf₀.₅Zr₀.₅O₂ in hafnia's polar orthorhombic form, with Hf and Zr in alternate (001) planes", "formula": "HfZrO4", "space_group": "Pc", "defect": "C on a site of O next to Si on a site of Hf", "symbol": "C_O–Si_Hf", "level": "(0/-1)", "lies_on": "site 4 of O's 4 kinds (2 Hf and 2 Zr at a mean 2.19 Å in the crystal)", "series": ["Capture at the levels of C_O–Si_Hf in Hf₀.₅Zr₀.₅O₂ in hafnia's polar orthorhombic form, with Hf and Zr in alternate (001) planes", "Capture at the (0/-1) level of C_O in Hf₀.₅Zr₀.₅O₂ in hafnia's polar orthorhombic form, with Hf and Zr in alternate (001) planes, alone and with a neighbouring defect", "Capture at the (0/-1) level of Si_Hf in Hf₀.₅Zr₀.₅O₂ in hafnia's polar orthorhombic form, with Hf and Zr in alternate (001) planes, alone and with a neighbouring defect"], "method": "Every value is calculated by DFT, and not measured, in our plane-wave PAW DFT code. Each is under its method's name: the screened hybrid HSE06; DD-r²SCAN, which is r²SCAN with a share of 1/ε∞ = 0.205 of unscreened exact exchange; the middle-range hybrid HISS; or plain r²SCAN, whose gap is too narrow. The cell has 144 sites, on r²SCAN's lattice, with one mean-value k-point and smooth cutoffs centred on 510 eV (HSE06 and HISS) and 540 eV (DD-r²SCAN and r²SCAN). Each charge's start came from a search of many sites, shapes and spins in r²SCAN and HSE06, on an earlier build. HSE06 relaxed those starts. To find two states that a downhill path joins, one charge's structure is then given the other charge and relaxed. Each method relaxed both states at those spins, and followed each along the line through the minima, with closed shells kept unpolarised. Lower electronic states were searched for at both minima's structures, and not at the other points. The points take a looser SCF tolerance than the default, which moved a test's energy by under 0.2 meV. Where the carrier leaves its orbital on the defect, the difference of the two curves is extended as a straight line. Levels have Kumagai and Oba's correction (Phys. Rev. B 89, 195205), and count from that method's own band edges. The ions beyond the cell are added, as a second vibration that a point charge displaces, to the relaxation energies, Huang–Rhys factors, light, barriers and cross-sections. Cross-sections follow Alkauskas, Yan and Van de Walle (Phys. Rev. B 90, 075202), on each method's anharmonic curves. All take HSE06's electron–phonon coupling with the bands within 26 meV of the edge, uncorrected for the cell's charge, and a point charge's Sommerfeld factor at HSE06's harmonic mean mass. That analysis is by our own code. There is no spin–orbit coupling, dispersion term, vibrational entropy or narrowing of the gap by vibrations.", "lab_check": {"result": "This kind missed most of the marks that were set before it was compared with measurements. Only its levels passed. The figures are HSE06's, mostly for Si, Ge and GaN, and no gate oxide or silicon nitride was checked.", "levels": "Passed in HSE06 and DD-r²SCAN, and missed in the other two. 55 of 57 were found, and missed by 0.13 eV on average (10% of the gap), and by up to 0.67. DD-r²SCAN's missed by 0.13, HISS's by 0.18 and r²SCAN's by 0.28. Differences within a host missed by 0.14 eV, which is 90% of their mean size, though those over 0.2 eV had the right sign in 93% of pairs. The only three in oxides (Ga₂O₃ and ZnO) were all about 0.4 eV too shallow (34 to 71% of their depth). HSE06's gaps of GaN and AlN are 8% too narrow, and the other hybrids' 5 to 16% too wide. Oxides' gaps may be further off.", "relaxation_energies": "Missed. 20 were too large by 0.17 eV on average (53% of the measured mean), as an offset and not a factor, and the other hybrids' were larger still. In GaN about 0.07 eV of that comes from how the measured ones are defined. Changes within a host were good to 28%, and those over 0.1 eV had the right sign in 96% of pairs. Ten phonon energies were 37% too low, largely as they leave out the ions beyond the cell.", "light": "Missed. All 16 energies were too low, by 0.45 eV on average (17%; DD-r²SCAN's missed by 12% and HISS's by 11%) and by up to 1.3 in ZnO, though changes over 0.2 eV within a host all had the right sign. Ten widths in GaN were within 11% on average, but their order was unreliable.", "cross_sections": "Missed badly. 30 of 44 got a value. The 16 that release under three times their relaxation energy were off by a median factor of 10, and by up to 10⁵. The other 14 were off by a median factor of about 6,000, and by up to 10¹⁰ or more, nearly all too low, as were all 7 at attractive centres.", "barriers": "Missed. The cross-sections' own had a value for only 11, which missed by 0.02 eV on average, or as much as their size. Of the 16 classical barriers on the curves, 8 were under 0.1 eV, and the rest were 0.12 to 2.3 eV. So a high barrier or a small cross-section here doesn't show that the real capture is slow."}, "known_error": "A random sample, of 69 levels of 25 defects, was repeated in HSE06 in a cell about twice as large, at one k-point. In gaps over 2 eV the levels moved by 0.3% of the gap on average, the relaxation energies by 1.5% of their mean and the barriers by 5% of theirs. In narrower gaps those were 1.3%, 7% and 27%, the last mostly in a few cases. Cross-sections typically moved under twofold, but at worst by over 10⁵ (in Ge). By the later, fuller set of those repeats, about one in nine distances between the minima, and one in seven Huang–Rhys factors, moved by 10% or more. Searching 26 crossings in all coordinates changed their barriers by about 20% of their mean, and lowered 5 by over 0.1 eV. In a small cell, VASP's HSE06 repeated 172 sums of the two relaxation energies to 0.3% of their mean in the wider gaps, and to 0.5% in the narrower. In one more it ended in another electronic state, and was 55% higher. A barrier that rests on an extended curve is rough. Searching 61 defects again, with three times the random moves, found a lower state at 7 of their 183 stable charges (4%).", "definitions": "Q is the mass-weighted distance along the straight line from the higher charge's minimum (x = 0) to the lower's (x = 1). A charge's relaxation energy is its energy at the other's structure above its own minimum. Its phonon energy is from the cell's curvature along Q about that minimum, and its Huang–Rhys factor counts the phonons in its relaxation. A barrier on the curves is the least classical energy at which the two states meet, with the carrier at its band's edge. Tunnelling or a crossing off the line can make a real activation energy far lower, and a repulsive centre's field adds to it. Marcus's is (released − λ)²/4λ, for the mean relaxation energy λ, where the two are within twofold. A capture is inverted if it releases more than the final charge's relaxation energy. Light's energies are vertical ones, between the level and that band's edge. They're given where they lie in the gap and both charges keep the carrier on the defect, and don't show that it glows. A width is at half height, for a Gaussian. It takes one vibration along the line for all those in the cell, and so is narrower than they would give wherever soft and stiff ones both take part. A cross-section is for direct capture by many phonons alone, into one final structure, and is the coefficient over √(3kT/m), with the density-of-states mass. It leaves out capture through excited or hydrogen-like states, other vibrations, Auger capture and light, so a real one can be far larger. The carrier is taken to be in its band, though many oxides trap holes by themselves. A host's atom between the sites, with an empty site beside it, has sometimes just swung aside by about 1 Å, with its bonds whole. A small v is a vacancy.", "notes_with_values_in_HSE06_unless_they_name_another_method": ["In this host HSE06 traps a hole with no defect, about 0.35 eV from its band's edge. So a defect binds one only by as much as its level is deeper than that.", "Some of these results are doubtful; see the notes after them."], "band_gap_eV": {"HSE06": 5.62, "DD-r²SCAN": 6.33, "HISS": 6.49, "r²SCAN": 4.47}, "level_above_valence_band_eV": {"HSE06": 3.52, "DD-r²SCAN": 3.73, "HISS": 4.06, "r²SCAN": 2.64}, "distance_between_the_minima_u½Å": {"HSE06": 3.93, "DD-r²SCAN": 3.89, "HISS": 3.91, "r²SCAN": 3.86}, "longest_move_of_an_atom_Å": {"HSE06": 0.52, "DD-r²SCAN": 0.52, "HISS": 0.54, "r²SCAN": 0.5}, "part_of_each_relaxation_energy_from_ions_beyond_the_cell_eV": 0.29, "states": [{"charge": 0, "net_spin_μB": 0, "structure_in_HSE06": "One Si lies 0.65 Å from a 7-fold site of Hf, with 3 O at 1.67 to 1.71 Å and 1 C at 1.84 Å. One C lies 0.88 Å from a 4-fold site of O, with 1 O at 1.56 Å, 1 Si at 1.84 Å, 1 Hf at 2.27 Å and 2 Zr at 2.61 to 2.83 Å. Those two atoms are 1.84 Å apart.", "relaxation_energy_eV": {"HSE06": 2.08, "DD-r²SCAN": 2.05, "HISS": 2.16, "r²SCAN": 1.85}, "phonon_energy_meV": {"HSE06": 55, "DD-r²SCAN": 54, "HISS": 58, "r²SCAN": 50}, "Huang_Rhys_factor": {"HSE06": 36.0, "DD-r²SCAN": 36.0, "HISS": 36.0, "r²SCAN": 35.0}}, {"charge": -1, "net_spin_μB": 1, "structure_in_HSE06": "One Si lies 0.64 Å from a 7-fold site of Hf, with 3 O at 1.67 to 1.73 Å and 1 C at 1.87 Å. One C lies 0.44 Å from a 4-fold site of O, with 1 Si at 1.87 Å, 2 Zr at 2.32 to 2.44 Å, 1 Hf at 2.35 Å and 8 O at 2.48 to 2.93 Å. Those two atoms are 1.87 Å apart. Only an atom's twelve nearest neighbours are counted, and others may be as near as the last.", "relaxation_is_a_rough_one_from_an_extended_curve_in": "HSE06, DD-r²SCAN, HISS and r²SCAN", "relaxation_energy_eV": {"HSE06": 2.87, "DD-r²SCAN": 2.8, "HISS": 3.27, "r²SCAN": 2.65}, "phonon_energy_meV": {"HSE06": 40, "DD-r²SCAN": 41, "HISS": 42, "r²SCAN": 39}, "Huang_Rhys_factor": {"HSE06": 68.0, "DD-r²SCAN": 65.0, "HISS": 74.0, "r²SCAN": 64.0}}], "electron_capture": {"reaction": "C_O–Si_Hf(0) + e⁻ → C_O–Si_Hf(-1)", "centre": "neutral", "energy_released_eV": {"HSE06": 2.09, "DD-r²SCAN": 2.6, "HISS": 2.43, "r²SCAN": 1.82}, "barrier_rests_on_an_extended_curve_in": "HSE06, DD-r²SCAN, HISS and r²SCAN", "barrier_on_the_curves_eV": {"HSE06": 0.08, "DD-r²SCAN": 0.01, "HISS": 0.08, "r²SCAN": 0.09}, "Marcus's_barrier_eV": {"HSE06": 0.01, "DD-r²SCAN": 0.0, "HISS": 0.01, "r²SCAN": 0.02}, "absorbed_light_that_frees_the_carrier_eV": {"HSE06": 4.17, "DD-r²SCAN": 4.65, "HISS": 4.59, "r²SCAN": 3.67}, "direct_multiphonon_cross_section_at_300_K_cm²": {"HSE06": 7.7e-16, "DD-r²SCAN": 1e-14, "HISS": 7.4e-16, "r²SCAN": 5e-16}, "its_range_among_the_hybrids_in_decades": 1.1, "in_HSE06": {"coupling_eV_per_u½Å": 0.019, "coupling_taken_at": "C_O–Si_Hf(-1)", "Sommerfeld_factor_at_300_K": 1.0, "coefficient_at_300_K_cm³_per_s": 6.7e-09, "cross_section_cm²": {"150 K": 5.5e-16, "450 K": 1e-15}, "its_activation_energy_near_300_K_eV": 0.02}}, "hole_capture": {"reaction": "C_O–Si_Hf(-1) + h⁺ → C_O–Si_Hf(0)", "centre": "attractive", "energy_released_eV": {"HSE06": 3.52, "DD-r²SCAN": 3.73, "HISS": 4.06, "r²SCAN": 2.64}, "barrier_on_the_curves_eV": {"HISS": "not found, as the level stops moving"}, "Marcus's_barrier_eV": {"HSE06": 0.11, "DD-r²SCAN": 0.18, "HISS": 0.17, "r²SCAN": 0.02}, "emitted_light_eV": {"HSE06": 1.45, "DD-r²SCAN": 1.68, "HISS": 1.9, "r²SCAN": 0.8}, "its_width_at_0_K_eV": {"HSE06": 0.51, "DD-r²SCAN": 0.51, "HISS": 0.52, "r²SCAN": 0.49}, "doubts_on_the_cross_section": "An attractive centre often captures much faster through its hydrogen-like states.", "direct_multiphonon_cross_section_at_300_K_cm²": {"HSE06": 1.2e-20, "DD-r²SCAN": 2.2e-22, "r²SCAN": 6.8e-17}, "its_range_among_the_hybrids_in_decades": 1.7, "in_HSE06": {"coupling_eV_per_u½Å": 0.034, "coupling_taken_at": "C_O–Si_Hf(-1)", "Sommerfeld_factor_at_300_K": 9.0, "coefficient_at_300_K_cm³_per_s": 8.7e-14, "cross_section_cm²": {"150 K": 5.2e-21, "450 K": 4.6e-20}, "its_activation_energy_near_300_K_eV": 0.07}}, "agreement_between_methods": {"the_level_lies": {"in the gap's upper half": "HSE06, DD-r²SCAN, HISS and r²SCAN"}, "the_lower_barrier_on_the_curves_is": {"the electron's": "HSE06, DD-r²SCAN and r²SCAN"}, "the_electron's_capture_is": {"not inverted": "HSE06, DD-r²SCAN, HISS and r²SCAN"}, "the_hole's_capture_is": {"inverted": "HSE06, DD-r²SCAN, HISS and r²SCAN"}, "range_of_λ_among_the_hybrids_as_percent_of_its_mean": 11}, "atoms_in_HSE06": {"orbital_that_takes_the_carrier": "By Löwdin's projections at x = 0.4 and one k-point, which can make like atoms differ, it has 40% on C1 (mostly p), 15% on Zr1 (mostly d), 14% on O1 (mostly p) and 6% on Zr2 (mostly d), and 3% on the half of the atoms that is furthest from the defect.", "bonds_and_near_distances_that_change_most_Å_from_0_to_-1": ["O1–C1 1.562 → 2.480", "Zr2–C1 2.828 → 2.439", "Zr1–C1 2.613 → 2.325", "O1–Zr3 2.381 → 2.123", "Zr4–O1 2.242 → 2.030", "O6–Hf2 2.297 → 2.213"], "columns": "atom | place at x = 0, in Å from the defect's middle | move to x = 1, in Å | moments at x = 0 and 1, in μB | Bader charges likewise", "nearest_atoms": ["Si1 | 0.61 0.68 -0.10 | -0.04 -0.05 0.07 | 0.00 0.04 | 3.16 3.12", "C1 | -0.61 -0.68 0.10 | 0.00 0.03 0.52 | 0.00 0.56 | -1.32 -1.76", "O1 | -1.05 -0.92 -1.38 | -0.12 -0.16 -0.38 | 0.00 0.06 | -1.22 -1.31", "O2 | -0.25 1.86 -0.91 | -0.04 -0.08 0.02 | 0.00 0.00 | -1.55 -1.55", "O3 | 1.02 1.12 1.45 | 0.06 0.07 0.02 | 0.00 0.03 | -1.55 -1.54", "O4 | 2.10 0.99 -0.88 | -0.04 -0.04 0.03 | 0.00 0.00 | -1.55 -1.54", "Hf1 | -2.12 -2.34 -0.28 | 0.08 0.08 -0.06 | 0.00 0.08 | 2.68 2.71", "Zr1 | 0.30 -2.21 2.02 | -0.01 -0.01 0.07 | 0.00 0.09 | 2.68 2.64", "O5 | 1.96 -1.33 1.02 | 0.01 0.00 0.02 | 0.00 0.01 | -1.34 -1.34", "Zr2 | -2.43 0.14 2.10 | 0.05 -0.04 0.01 | 0.00 0.03 | 2.67 2.65", "Zr3 | 0.27 -2.31 -2.79 | -0.04 0.05 -0.04 | 0.00 0.01 | 2.73 2.74", "Zr4 | -2.42 0.09 -2.83 | 0.01 -0.04 -0.05 | 0.00 0.01 | 2.73 2.73", "O6 | -0.81 -0.91 -4.03 | 0.00 -0.01 -0.17 | 0.00 0.00 | -1.40 -1.39", "Hf2 | -2.07 -2.28 -5.37 | 0.01 0.01 -0.05 | 0.00 0.00 | 2.78 2.78"]}, "curves_in_HSE06": {"columns": "x | Q in u½Å | the cell's energy in eV above its own minimum, of C_O–Si_Hf(0) | of C_O–Si_Hf(-1). Brackets mark a point that the curve leaves out, as one charge's electrons are changing their state there or before it, and a dash one that wasn't obtained.", "points": ["-0.46 | -1.83 | 2.688 | –", "-0.38 | -1.49 | 1.468 | (3.523)", "-0.28 | -1.09 | 0.630 | (2.678)", "-0.21 | -0.83 | 0.319 | (2.359)", "0.00 | 0.00 | 0.000 | (1.953)", "0.20 | 0.79 | 0.147 | (1.652)", "0.40 | 1.57 | 0.459 | 1.041", "0.60 | 2.36 | 0.851 | 0.472", "0.80 | 3.15 | 1.296 | 0.118", "1.00 | 3.93 | 1.793 | 0.000", "1.22 | 4.79 | 2.403 | 0.139", "1.45 | 5.72 | 3.182 | 0.601", "1.69 | 6.65 | (4.192) | 1.402", "1.94 | 7.63 | (5.541) | 2.600"]}, "host_crystal": {"primitive_cell_Å": ["0.0000 5.0511 0.0000", "-0.0077 0.0000 5.0781", "5.2654 0.0000 -0.0080"], "supercell_matrix": [[-2, 1, -1], [1, -2, -1], [-1, -2, 1]], "nearest_image_Å": 12.5, "means_over_directions_in_r²SCAN": {"optical_permittivity": 4.88, "static_permittivity": 23.6, "mean_longitudinal_optical_phonon_meV": 83}, "masses_of_one_band_and_valley_in_HSE06": {"electron": {"density_of_states": 1.8, "harmonic_mean": 1.8}, "hole": {"density_of_states": 2.5, "harmonic_mean": 1.7}}}, "notes_on_the_results": {"notes_with_values_in_HSE06_unless_they_name_another_method": ["C_O–Si_Hf(0) is never the lowest charge (a negative U), by at least 0.18 eV: +1 and -2 are equal at 3.51 eV from the valence band's edge, though their lowest states and its own aren't all on one kind of site.", "At the other charge's structure C_O–Si_Hf(0) has a lower electronic state than the one whose values are given: by 0.46 eV in HSE06 (net spin 2 μB), 0.63 eV in DD-r²SCAN (net spin 2 μB), 0.64 eV in HISS (net spin 2 μB) and 0.41 eV in r²SCAN (net spin 2 μB).", "C_O–Si_Hf(-1) is never the lowest charge (a negative U), by at least 0.19 eV: +1 and -2 are equal at 3.51 eV from the valence band's edge, though their lowest states and its own aren't all on one kind of site.", "In HSE06, HISS and r²SCAN the carrier changes its orbital on the defect between the minima. The curves keep to one orbital, so barriers beyond that change are less sure.", "In HISS the level stops moving along the line before it reaches the valence band. An excited state, which an extended curve may follow, or other motions could still take it there, so this doesn't show that holes are captured slowly."]}, "run_times": ["HSE06 relaxation and search for lower electronic states in our DFT code, 3 runs (144 atoms): 30 to 40 s each on one H100.", "HSE06 in our DFT code: both charges' relaxations, the points of both curves, and the searches for lower electronic states (144 atoms): 253 s on one H100.", "HSE06 relaxation of the perfect supercell, and band edges in the primitive cell, in our DFT code (144 atoms): 24 s on one H200.", "HSE06 electron–phonon couplings with the band edges in our DFT code (144 atoms): 155 s on one H100.", "DD-r²SCAN in our DFT code: both charges' relaxations, the points of both curves, and the searches for lower electronic states (144 atoms): 276 s on one H100.", "DD-r²SCAN relaxation of the perfect supercell, and band edges in the primitive cell, in our DFT code (144 atoms): 24 s on one H200.", "HISS in our DFT code: both charges' relaxations, the points of both curves, and the searches for lower electronic states (144 atoms): 298 s on one H100.", "HISS relaxation of the perfect supercell, and band edges in the primitive cell, in our DFT code (144 atoms): 34 s on one H200.", "r²SCAN in our DFT code: both charges' relaxations, the points of both curves, and the searches for lower electronic states (144 atoms): 1,453 s on 32 vCPUs (Intel Xeon Platinum 8488C).", "r²SCAN relaxation of the perfect supercell, and band edges in the primitive cell, in our DFT code (144 atoms): 17 s on 32 vCPUs (AMD EPYC)."]}